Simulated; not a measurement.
{"formula": "Y2MgHfN", "space_group": "P4/mmm", "property": "relaxed structure and formation energy", "method": {"name": "r²SCAN", "program": "dft", "known_error": "On compounds other than oxides and halides in our tests, it missed measured formation enthalpies by 0.06 eV per atom and volumes by 1.6% on average. Its competing phases and elements may have used any of our builds. Put on one zero, their energies agreed within 0.13 meV per atom in nine of ten, but about one magnetic run in fifty ended in another state."}, "notes": ["A learned potential took the relaxation's first steps, and DFT finished it. No distortion of lower symmetry was looked for, except any that an order of spins or orbitals brings, so the crystal may be unstable against one.", "The values with spin–orbit coupling rest on a further run, with no atom moved. All the others leave it out.", "The hull is built from a list of measured and predicted phases of these elements, in the same method. Most of those were relaxed by a learned potential and then loosely by DFT, which in a few left the potential's cell as it was.", "In our tests the cohesive energies of 22 transition metals missed by 0.4 eV per atom on average, and a compound carries its elements' errors in proportion.", "The states at the Fermi level are averaged over about 0.1 eV.", "Our list of phases has no other structure of this formula, so none was compared."], "structure": {"cell": {"a": 4.922, "c": 4.39}, "sites": [["Y", "2e", 0, 0.5, 0.5], ["Mg", "1a", 0, 0, 0], ["Hf", "1c", 0.5, 0.5, 0], ["N", "1d", 0.5, 0.5, 0.5]], "relaxed_in": "r²SCAN", "before_relaxation": {"source": "a calculated one from the Alexandria database", "space_group": "P4/mmm", "cell": {"a": 4.938, "c": 4.391}, "sites": [["Y", "2e", 0, 0.5, 0.5], ["Mg", "1a", 0, 0, 0], ["Hf", "1c", 0.5, 0.5, 0], ["N", "1d", 0.5, 0.5, 0.5]]}}, "values": {"formation_energy_eV_per_atom": -0.747, "energy_above_hull_meV_per_atom": 105, "cohesive_energy_eV_per_atom": 4.97, "band_gap_eV": 0.0, "states_at_fermi_level_per_eV_per_atom": 0.78, "unenhanced_sommerfeld_coefficient_mJ_per_K2_per_mol_of_atoms": 1.85, "density_g_per_cm3": 6.16, "volume_Å3_per_atom": 21.28, "magnetic_order": "none", "formation_energy_with_spin_orbit_eV_per_atom": -0.747, "band_gap_with_spin_orbit_eV": 0.0, "states_at_fermi_level_with_spin_orbit_per_eV_per_atom": 0.79, "dimensions_of_bonding": 3, "is_polar": false, "nearest_neighbours_Å": {"Hf–N": 2.2, "Y–N": 2.46, "Y–Mg": 3.3}, "neighbours": {"Y": "2 N at 2.46 Å (180° apart), 4 Mg at 3.30 Å, 4 Hf at 3.30 Å and 4 Y at 3.48 Å", "Mg": "8 Y at 3.30 Å and 4 Hf at 3.48 Å [cuboctahedron]", "Hf": "2 N at 2.20 Å (180° apart), 8 Y at 3.30 Å and 4 Mg at 3.48 Å", "N": "2 Hf at 2.20 Å (180° apart) and 4 Y at 2.46 Å [NHf₂Y₄ octahedron]"}, "lowest_mixture_of_other_formulas": [{"formula": "YMg", "space_group": "Pm-3m", "share_of_atoms": 0.4, "formation_energy_eV_per_atom": -0.112, "structure_is_from": "the Materials Project"}, {"formula": "Y5HfN6", "space_group": "C2/m", "share_of_atoms": 0.282, "formation_energy_eV_per_atom": -1.98, "structure_is_from": "Alexandria"}, {"formula": "Hf3N", "space_group": "P6_322", "share_of_atoms": 0.235, "formation_energy_eV_per_atom": -1.051, "structure_is_from": "Alexandria"}, {"formula": "Y", "share_of_atoms": 0.082}], "energy_above_that_mixture_meV_per_atom": 105}, "notes_on_the_results": {"notes": ["The formation energy is relative to hcp Y (ferromagnetic in r²SCAN, unlike the real metal; the moments lower that metal by about 40 meV per Y atom), hcp Mg, hcp Hf and N₂ molecules.", "No lower state came from starting with parallel or opposed spins. The first, coarse run had moments, which died in the relaxation."]}, "run_times": {"relaxation_and_ground_state": ["The learned potential PET-MAD, first guess at the structure, which DFT may not use (5 atoms): 10 s on 4 vCPUs (Intel Xeon).", "r²SCAN single point, 9 runs: from 3 s (5 atoms, 288 k-points, light settings) to 17 s (5 atoms, 288 k-points, spin-polarised, light settings) on 4 vCPUs, summing to 91 s.", "r²SCAN single point (10 atoms, 144 k-points, spin-polarised, light settings): 7 s on 16 vCPUs (AMD EPYC).", "r²SCAN relaxation, 3 runs (5 atoms, 5 steps): from 12 s (360 k-points, spin-polarised) to 30 s (784 k-points) on 4 vCPUs, summing to 58 s.", "r²SCAN single point with band energies (5 atoms, 384 k-points, bands at 207 k-points): 14 s on 4 vCPUs (Intel Xeon).", "r²SCAN single point with density of states (5 atoms, 250 k-points, 2,000-point k-mesh for the density of states): 21 s on 4 vCPUs (Intel Xeon).", "r²SCAN+SOC single point with density of states (5 atoms, 250 k-points, 2,000-point k-mesh for the density of states): 11 s on 16 vCPUs (AMD EPYC).", "Together these used 18 vCPU-minutes."]}}